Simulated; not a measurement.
{"formula": "ZrTi3Se6", "space_group": "R-3", "property": "relaxed structure and formation energy", "method": {"name": "r²SCAN", "program": "dft", "known_error": "On compounds other than oxides and halides in our tests, it missed measured formation enthalpies by 0.06 eV per atom and volumes by 1.6% on average. Its competing phases and elements may have used any of our builds. Put on one zero, their energies agreed within 0.13 meV per atom in nine of ten, but about one magnetic run in fifty ended in another state."}, "notes": ["A learned potential took the relaxation's first steps, and DFT finished it. No distortion of lower symmetry was looked for, except any that an order of spins or orbitals brings, so the crystal may be unstable against one.", "The hull is built from a list of measured and predicted phases of these elements, in the same method. Most of those were relaxed by a learned potential and then loosely by DFT, which in a few left the potential's cell as it was.", "In our tests the cohesive energies of 22 transition metals missed by 0.4 eV per atom on average, and a compound carries its elements' errors in proportion.", "The states at the Fermi level are averaged over about 0.1 eV.", "A label such as Ti1 counts that element's sites, in the structure's order.", "Our list of phases has no other structure of this formula, so none was compared.", "Without a U, r²SCAN can turn an insulating sulfide or selenide with moments into a metal, as r²SCAN did GaV₄S₈ in our tests, though most such metals had no gap in HSE06 either.", "r²SCAN can give a metal moments that are too large, or that the real one lacks, and can choose the wrong order."], "caution": "Some of these results are doubtful; see the notes after them.", "values": {"formation_energy_eV_per_atom": -1.394, "energy_above_hull_meV_per_atom": 35, "cohesive_energy_eV_per_atom": 4.88, "band_gap_eV": 0.0, "states_at_fermi_level_per_eV_per_atom": 0.43, "unenhanced_sommerfeld_coefficient_mJ_per_K2_per_mol_of_atoms": 1.01, "density_g_per_cm3": 5.38, "volume_Å3_per_atom": 21.89, "magnetic_order": "antiferromagnetic", "kind_of_order_is_decided_in_this_method": false, "net_moment_μB_per_formula_unit": 0.0, "dimensions_of_bonding": 3, "is_polar": false, "nearest_neighbours_Å": {"Ti–Se": 2.6, "Zr–Se": 2.69}, "neighbours": {"Zr": "6 Se at 2.69 Å and 2 Ti at 3.07 Å [ZrSe₆ octahedron]", "Ti1": "6 Se at 2.60 Å [TiSe₆ octahedron]", "Ti2": "6 Se (3 at 2.61 and 3 at 2.62 Å) and 1 Zr at 3.07 Å [TiSe₆ octahedron]", "Se": "3 Ti (1 at 2.60, 1 at 2.61 and 1 at 2.62 Å) and 1 Zr at 2.69 Å"}, "shortest_distances_of_other_pairs_Å": {"Ti–Ti": 3.67}, "lowest_mixture_of_other_formulas": [{"formula": "Ti3Se4", "space_group": "P6_3/m", "share_of_atoms": 0.7, "formation_energy_eV_per_atom": -1.366, "structure_is_from": "the Materials Project"}, {"formula": "ZrSe2", "space_group": "P-3m1", "share_of_atoms": 0.3, "formation_energy_eV_per_atom": -1.577, "structure_is_from": "the Materials Project"}], "energy_above_that_mixture_meV_per_atom": 35}, "structure": {"cell": {"a": 6.36, "c": 18.746}, "sites": [["Zr", "3a", 0, 0, 0], ["Ti", "3b", 0, 0, 0.5], ["Ti", "6c", 0, 0, 0.1637], ["Se", "18f", 0.0019, 0.3405, 0.9145]], "relaxed_in": "r²SCAN", "before_relaxation": {"source": "a calculated one from the Open Quantum Materials Database", "space_group": "R-3", "cell": {"a": 6.268, "c": 18.965}, "sites": [["Zr", "3a", 0, 0, 0], ["Ti", "3b", 0, 0, 0.5], ["Ti", "6c", 0, 0, 0.1627], ["Se", "18f", 0.0011, 0.3453, 0.9151]]}}, "notes_on_the_results": {"notes": ["Through its 6 Se, Zr shares faces with 2 Ti, and corners with 12 Ti. Through its 6 Se, Ti1 shares edges with 6 Ti, and corners with 6 Zr. Through its 6 Se, Ti2 shares a face with 1 Zr, edges with 6 Ti, and corners with 3 Zr.", "The formation energy is relative to ω-Zr (lower in r²SCAN than its usual form), ω-Ti (lower in r²SCAN than its usual form) and trigonal Se.", "The magnetic order is undecided, since the lowest states are too close to rank with confidence.", "In its magnetic order, a distortion shifts atoms by up to 0.04 Å, which is averaged out in the structure that is given. Before that averaging, Ti2 has 6 Se at 2.59 to 2.64 Å."]}, "run_times": {"relaxation_and_ground_state": ["The learned potential PET-MAD, first guess at the structure, which DFT may not use (10 atoms): 17 s on 4 vCPUs (AMD EPYC).", "r²SCAN single point, 2 runs (10 atoms): 8 s (50 k-points, spin-polarised) and 10 s (6×6×6 k-mesh, light settings) on 4 vCPUs (AMD EPYC).", "r²SCAN single point, 18 runs (spin-polarised): from 5 s (10 atoms, 256 k-points, light settings) to 4.4 min (40 atoms, 64 k-points, light settings) on 16 vCPUs (AMD EPYC), summing to 15 min.", "r²SCAN relaxation, 4 runs (spin-polarised): from 14 s (10 atoms, 200 k-points, 5 steps) to 3.2 min (20 atoms, 90 k-points, 9 steps) on 16 vCPUs (AMD EPYC), summing to 5.3 min.", "r²SCAN single point with band energies (20 atoms, 256 k-points, bands at 298 k-points, spin-polarised): 3.4 min on 16 vCPUs (AMD EPYC).", "Together these used 6.2 vCPU-hours."]}}